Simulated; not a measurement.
{"material": "amorphous Sn₆₅Ga₂₇Zn₈ oxide", "family": "amorphous oxide semiconductors", "design": {"base": "Sn", "second": "Zn", "second_percent": 8, "third": "Ga", "third_percent": 27, "fourth": null, "fourth_percent": 0}, "nominal_atomic_percent": {"Ga": 9.69, "O": 64.09, "Sn": 23.34, "Zn": 2.87}, "method": "One cell of this glass, which learned potentials quenched from the melt and DFT then relaxed. One cell's values scatter about the glass's. Springs kept the hot anions from pairing. So fast a quench leaves more disorder than a real glass has, and the composition may really crystallise or unmix. VASP then calculated the cells in r²SCAN+rVV10 at one k-point, without spin. A cell counts as relaxed if no force is over 0.15 eV/Å. A learned potential proposes how the ions follow a strain or a field, and directions in which it slides are pinned. That can leave one cell's modulus a fifth too high. The moduli are Voigt's averages, an upper bound. Neighbours are counted within 1.32 times the cation's usual distance to its three nearest anions, and their means are over the cations. The mean bond length averages each kind of bond's median. The formation energy is from the elements' crystals and molecules, whose runs had their own cutoff and k-meshes, with no correction. The electrons' responses are plain r²SCAN's. The spectrum is of independent electrons on a finer mesh, with the empty bands raised by HSE06's shift. Tauc's line is fitted where α is 30,000 to 200,000 per cm, and no gap is given where it ends well below the cells' lowest transitions. The index is at 633 nm, from ε∞ in a finite field, with that spectrum's dispersion.", "check_against_measurements": {"summary": "Against measurements on dense films and bulk glasses of oxides and oxynitrides, this method's mean error, and its root-mean-square error in a change, were: density 1% low and 5% (45 cases); Young's modulus 18% low and 21% (29 cases); index 1% high and 3% (34 cases); dielectric constant κ 3% low and 37% (76 cases); Tauc gap 13% low and 23% (31 cases, and 1 with no value). Over amorphous materials of all sorts, they were 1% high and 2% for 50 bond lengths, and 1% high and 13% for 53 coordination numbers. No formation energy or thermal conductivity was compared.", "properties": {"density": {"bar": "met", "least_change_taken_as_resolved": "12%"}, "Young's modulus": {"bar": "missed, with an error in a change of 21% (23% among films), against a bar of 11% and 64% for predicting no change", "least_change_taken_as_resolved": "26%"}, "refractive index": {"bar": "missed, with an error in a change of 4.1% among films, against a bar of 3.5% and 19% for predicting no change", "least_change_taken_as_resolved": "7%"}, "dielectric constant κ": {"bar": "missed, with an error in a change of 37% (45% among films), against a bar of 15% and 90% for predicting no change", "least_change_taken_as_resolved": "57%"}, "mean bond length": {"bar": "missed, with an error in a change of 2.7% among films, against a bar of 2% and 22% for predicting no change", "least_change_taken_as_resolved": "4%"}, "mean coordination number": {"bar": "missed, with an error in a change of 13% (15% among films), against a bar of 10% and 69% for predicting no change", "least_change_taken_as_resolved": "17%"}}}, "atoms_in_the_cell": {"Ga": 10, "O": 66, "Sn": 24, "Zn": 3}, "density_g_per_cm3": 6.304, "youngs_modulus_gpa": 138.006, "mean_coordination": 5.541, "mean_bond_length_angstrom": 2.033, "formation_energy_ev_per_atom": -1.804, "bulk_modulus_gpa": 119.088, "shear_modulus_gpa": 52.801, "failures": [], "structure_from_the_learned_potential": {"cubic_cell_side_angstrom": 10.841, "positions_angstrom": {"Ga": [[8.469, 3.577, 3.144], [6.79, 1.73, 7.092], [4.123, 0.39, 8.493], [3.968, 3.279, 6.209], [5.838, 1.765, 4.215], [3.002, 5.314, 1.222], [8.995, 3.622, 5.844], [6.119, 4.623, 2.362], [1.856, 1.432, 6.877], [7.727, 4.7, 8.351]], "O": [[4.471, 4.136, 1.862], [6.851, 4.097, 9.791], [2.665, 6.994, 7.544], [5.063, 9.777, 7.633], [9.628, 0.116, 2.549], [8.022, 4.916, 4.97], [4.106, 5.202, 5.591], [3.844, 6.975, 1.378], [7.176, 8.69, 6.513], [2.203, 9.275, 1.44], [5.982, 2.185, 0.442], [2.365, 4.625, 3.15], [5.756, 1.561, 8.591], [3.952, 4.798, 10.438], [10.432, 9.941, 7.96], [4.174, 2.518, 4.371], [6.304, 7.587, 0.85], [6.393, 0.675, 5.588], [0.132, 7.514, 2.744], [7.883, 4.929, 1.883], [5.865, 6.0, 3.613], [9.006, 2.458, 1.593], [4.618, 7.339, 9.359], [0.728, 2.084, 8.332], [1.609, 4.677, 9.001], [10.286, 4.539, 3.048], [0.98, 2.269, 3.344], [8.461, 8.183, 2.308], [9.186, 10.126, 4.792], [9.863, 7.8, 5.84], [8.243, 0.408, 7.287], [8.918, 1.439, 9.836], [5.043, 7.636, 6.141], [7.586, 10.331, 0.844], [3.65, 0.947, 2.054], [0.54, 1.466, 0.502], [4.614, 10.321, 10.254], [2.072, 3.226, 5.897], [6.677, 5.935, 7.427], [6.485, 0.565, 2.891], [3.997, 10.606, 4.706], [4.336, 4.119, 7.988], [3.588, 8.018, 3.821], [6.676, 3.176, 3.375], [10.562, 3.887, 10.629], [7.697, 8.305, 9.155], [0.167, 1.056, 6.15], [1.344, 6.382, 5.022], [1.386, 6.206, 0.513], [4.712, 9.466, 1.837], [3.664, 1.559, 6.987], [1.09, 10.137, 3.853], [2.006, 8.418, 9.973], [6.405, 8.882, 3.958], [9.716, 6.874, 0.313], [2.066, 3.484, 1.015], [2.304, 10.612, 8.079], [8.308, 2.994, 7.441], [5.971, 3.258, 6.092], [0.178, 7.263, 8.447], [10.053, 9.413, 0.145], [3.351, 1.947, 9.757], [9.16, 2.363, 4.481], [1.821, 8.726, 5.984], [9.376, 5.356, 8.467], [10.539, 4.527, 6.06]], "Sn": [[3.055, 10.008, 3.106], [5.355, 7.674, 2.65], [6.131, 5.289, 5.558], [8.948, 9.408, 6.706], [5.015, 3.133, 9.701], [6.052, 7.95, 8.064], [0.478, 8.255, 4.537], [5.542, 0.361, 1.06], [3.18, 2.788, 2.705], [10.552, 0.816, 4.223], [7.922, 9.938, 3.105], [1.564, 2.809, 9.971], [10.837, 5.726, 9.818], [0.105, 3.181, 1.648], [5.468, 9.664, 5.635], [8.094, 8.308, 0.267], [1.05, 4.4, 4.61], [3.189, 7.059, 5.585], [3.394, 5.682, 8.774], [3.821, 8.555, 0.064], [9.587, 0.478, 0.594], [1.447, 8.798, 8.036], [0.665, 8.128, 0.856], [9.862, 1.15, 8.083]], "Zn": [[9.288, 6.337, 2.302], [7.871, 2.938, 0.086], [10.297, 6.247, 6.928]]}}, "structure_relaxed_by_dft": {"cubic_cell_side_angstrom": 10.812, "positions_angstrom": {"Ga": [[8.434, 3.576, 3.166], [6.771, 1.702, 7.086], [4.123, 0.4, 8.491], [3.966, 3.273, 6.2], [5.806, 1.727, 4.19], [2.971, 5.308, 1.237], [8.988, 3.586, 5.842], [6.098, 4.585, 2.303], [1.864, 1.415, 6.871], [7.688, 4.677, 8.306]], "O": [[4.44, 4.104, 1.839], [6.824, 4.133, 9.781], [2.628, 6.965, 7.506], [5.075, 9.768, 7.622], [9.608, 0.083, 2.552], [8.034, 4.878, 4.925], [4.104, 5.191, 5.555], [3.828, 6.967, 1.373], [7.153, 8.635, 6.453], [2.2, 9.281, 1.413], [5.993, 2.212, 0.468], [2.362, 4.63, 3.146], [5.753, 1.575, 8.6], [3.929, 4.806, 10.418], [10.408, 9.913, 7.975], [4.161, 2.525, 4.361], [6.265, 7.592, 0.795], [6.404, 0.654, 5.564], [0.108, 7.53, 2.738], [7.868, 4.888, 1.833], [5.876, 5.978, 3.567], [8.98, 2.424, 1.619], [4.609, 7.321, 9.305], [0.726, 2.082, 8.316], [1.585, 4.662, 8.992], [10.256, 4.536, 3.054], [0.977, 2.266, 3.338], [8.39, 8.148, 2.295], [9.203, 10.053, 4.815], [9.822, 7.75, 5.848], [8.208, 0.372, 7.3], [8.904, 1.465, 9.811], [4.996, 7.634, 6.123], [7.571, 10.311, 0.785], [3.666, 0.959, 2.038], [0.533, 1.456, 0.502], [4.623, 10.301, 10.219], [2.066, 3.212, 5.888], [6.66, 5.918, 7.36], [6.514, 0.557, 2.868], [4.009, 10.617, 4.663], [4.321, 4.115, 7.973], [3.579, 8.017, 3.806], [6.634, 3.175, 3.383], [10.485, 3.882, 10.616], [7.698, 8.3, 9.079], [0.167, 1.037, 6.146], [1.325, 6.376, 4.986], [1.353, 6.19, 0.531], [4.716, 9.454, 1.827], [3.681, 1.541, 6.961], [1.106, 10.125, 3.841], [2.028, 8.366, 9.942], [6.374, 8.854, 3.952], [9.656, 6.857, 0.312], [2.038, 3.481, 1.017], [2.298, 10.589, 8.087], [8.298, 2.959, 7.439], [5.974, 3.247, 6.089], [0.159, 7.255, 8.449], [10.035, 9.394, 0.137], [3.349, 1.949, 9.749], [9.137, 2.327, 4.48], [1.793, 8.721, 5.977], [9.337, 5.333, 8.446], [10.527, 4.493, 6.07]], "Sn": [[3.053, 9.996, 3.078], [5.35, 7.657, 2.627], [6.13, 5.248, 5.495], [8.912, 9.336, 6.758], [5.007, 3.147, 9.704], [6.037, 7.918, 8.011], [0.441, 8.261, 4.538], [5.572, 0.365, 1.035], [3.153, 2.777, 2.702], [10.536, 0.805, 4.216], [7.919, 9.889, 3.148], [1.554, 2.792, 9.954], [10.781, 5.712, 9.803], [0.085, 3.175, 1.651], [5.435, 9.643, 5.621], [8.074, 8.296, 0.234], [1.045, 4.389, 4.604], [3.164, 7.039, 5.553], [3.362, 5.67, 8.749], [3.841, 8.533, 0.05], [9.54, 0.481, 0.599], [1.438, 8.778, 8.026], [0.67, 8.121, 0.855], [9.831, 1.148, 8.057]], "Zn": [[9.259, 6.318, 2.291], [7.896, 2.989, 0.086], [10.288, 6.212, 6.923]]}}, "run_times": ["melt and quench on the learned potential PET-MAD-S 1.6, 3 runs (100 to 103 atoms): 2,400 to 3,637 s each on 16 vCPUs (AMD EPYC, Intel Xeon).", "r²SCAN+rVV10 relaxation in VASP, 6 runs (100 to 103 atoms): 742 to 2,298 s each on 16 vCPUs (AMD EPYC, Intel Xeon).", "r²SCAN response to a field in VASP, 4 runs (100 to 103 atoms): 1,588 to 5,052 s each on 16 vCPUs (AMD EPYC, Intel Xeon).", "r²SCAN+rVV10 force constants in VASP, 4 runs (100 to 103 atoms): 2,068 to 2,397 s each on 16 vCPUs (AMD EPYC).", "r²SCAN+rVV10 elastic constants in VASP, 6 runs (100 to 103 atoms): 2,779 to 7,395 s each on 16 vCPUs (AMD EPYC, Intel Xeon).", "HSE06 levels in VASP, 4 runs (100 to 103 atoms): 241 to 484 s each on 16 vCPUs (AMD EPYC).", "r²SCAN optical spectrum in VASP, 4 runs (100 to 103 atoms): 2,104 to 3,694 s each on 16 vCPUs (AMD EPYC, Intel Xeon).", "melt and quench on the learned potential PET-MAD-S 1.6 (with VASP's single points, to correct its pressure), 3 runs (103 atoms): 4,452 to 6,636 s each on 16 vCPUs (AMD EPYC)."]}